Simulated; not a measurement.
{"series": "S in place of Zn at the dislocations of ZnS", "what_changes": "the dislocation", "about": "These values are gathered from the members' own records, and the series may have further members that aren't given here. A pair of members is compared in the methods that have both. The methods disagree on it if two put it in opposite orders, each by more than any stated margin, and it's otherwise too close to tell if one is within that margin. Signs are counted likewise. A percentage is null where the mean size is within the margin. Agreement between methods doesn't show that they're right.", "quantities": [{"quantity": "the binding energy at the best place found, with the Fermi level at mid-gap unless a note says otherwise, in eV (positive for attraction)", "methods_and_checks": ["Plane-wave PAW DFT, on periodic arrays of dislocations 1 to 4 nm apart. r²SCAN relaxed the structures, and the other methods are single points. This kind of calculation missed its small check against measurements. In Si, r²SCAN binds neutral O 44% and neutral B 90% more strongly than measured, and neutral Au 53% more weakly, though measurements average over sites. A weaker check of sites, mostly against images of nitride alloys, passed with 9 of 10: in eight cases in GaN, AlN and diamond (four from one experiment) r²SCAN puts the solute on the observed side of the core, as its size alone would, and in GaN it picks the dislocation that gathers more Al, but not the one that gathers more Mg. Binding energies in other hosts, and the charge levels, are unchecked."], "members": [{"member": "30° Shockley partial (S core)", "note": "Its record lists doubts."}, {"member": "30° Shockley partial (Zn core)", "note": "Its charge is −2 at the core and 0 in the perfect crystal. Its record lists doubts.", "r²SCAN": 2.71, "HSE06": 2.56, "dielectric-dependent r²SCAN hybrid": 2.84}, {"member": "perfect screw dislocation (shuffle set)", "note": "Its charge is −2 at the core and 0 in the perfect crystal. Its record lists doubts.", "r²SCAN": 2.44, "HSE06": 2.13, "dielectric-dependent r²SCAN hybrid": 2.45}]}]}